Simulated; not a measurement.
{"formula": "RbH2TeCl8", "space_group": "P-1", "property": "plasma frequency and Fermi velocity", "method": {"name": "r²SCAN+rVV10", "program": "The DFT code and BoltzTraP2 26.3.1", "known_error": "In our tests on 28 metals, its plasma frequencies missed the measured ones by 13% in the median and were mostly too high, most of all in the magnets Fe and FeSn, at 1.7 and 2.6 times the measured."}, "notes": ["BoltzTraP2 interpolated the bands from 901 irreducible k-points. The sums over the Fermi surface are at 300 K, without spin–orbit coupling. The plasma frequency is Drude's, unscreened. All electrons are taken to have one mean free path λ, which isn't calculated. Correlations that make electrons heavier are left out."], "caution": "Some of these results are doubtful; see the notes after them.", "structure": {"cell": {"a": 6.253, "b": 6.162, "c": 9.08, "alpha": 76.36, "beta": 78.49, "gamma": 76.81}, "sites": [["Rb", "1a", 0, 0, 0], ["H", "2i", 0.4638, 0.7029, 0.2615], ["Te", "1b", 0, 0, 0.5], ["Cl", "2i", 0.1667, 0.2193, 0.2568], ["Cl", "2i", 0.1051, 0.2393, 0.6435], ["Cl", "2i", 0.3532, 0.7305, 0.5149], ["Cl", "2i", 0.5224, 0.693, 0.117]], "relaxed_in": "r²SCAN+rVV10", "starting_structure": "a calculated one from the Alexandria database"}, "values": {"plasma_frequency_eV": 1.15, "rms_fermi_velocity_1e5_m_per_s": 2.18, "resistivity_times_mean_free_path_1e-16_ohm_m2": 81.9, "lowest_plasma_frequency_eV": 0.08, "highest_plasma_frequency_eV": 1.98, "resistivity_times_mean_free_path_along_best_axis_1e-16_ohm_m2": 27.5, "resistivity_times_mean_free_path_along_worst_axis_1e-16_ohm_m2": null}, "ground_state": {"method": "r²SCAN+rVV10", "program": "dft", "energy_above_hull_meV_per_atom": 51, "magnetic_order": "none"}, "notes_on_the_results": {"notes": ["The plasma frequency is 1.98 eV along [1−10], 0.16 at 14° from [110] and 0.08 at 3° from c, with a root mean square of 1.15. On their own k-mesh, these sums have 0.29 states per eV and atom at the Fermi level.", "The resistivity times λ is 27.5 × 10⁻¹⁶ Ω m² along [1−10], 4000 at 14° from [110] and 14000 at 2° from c, with a harmonic mean of 81.9. A product of over 999 isn't given as a value, since it is only rough, and the k-mesh's noise can make it far too low.", "A plasma frequency under 0.2 eV may be mostly the k-mesh's noise.", "Its free electrons move almost only along one direction. Such a metal often opens a gap by a Peierls distortion, which needs a larger cell or less symmetry than the relaxation allows.", "The remaining notes are on the crystal's structure and ground state.", "The crystal's relaxation moved far from the starting structure.", "The ground state's Fermi level lies about 0.2 eV above a gap of about 0.8 eV, with 1 electron between them for every 12 atoms, and about 0.2 eV below a gap of about 3.1 eV, with 1 hole between them for every 12 atoms.", "By the formula's charges, its Te has a partly filled s shell, so in the real crystal those ions may split into two valences and open a gap. In our tests BaBiO₃, SrBiO₃ and BiO₂ were metals with one Bi site, but had gaps in lower forms with two."]}, "run_times": {"this_property": ["r²SCAN+rVV10 single point with band energies, 5 runs (12 atoms, 160 k-points): from 14 s (bands at 320 k-points) to 39 s (bands at 331 k-points) on 16 vCPUs, summing to 2.1 min.", "BoltzTraP2, band interpolation and Boltzmann transport, 3 runs (12 atoms, 1 band): from 2 s (132 irreducible k-points) to 3 s (901 irreducible k-points) on 4 vCPUs (Intel Xeon), summing to 7 s.", "Together these used 34 vCPU-minutes."]}}